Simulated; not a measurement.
{"formula": "CHKN4O", "space_group": "P2_1/c", "property": "electric field gradients and quadrupole couplings", "method": {"name": "r²SCAN+rVV10", "program": "dft", "known_error": "In our tests on 74 crystals, 83 quadrupole couplings of various elements lay typically 10% from the measured ones, and within 25% four times in five, though small ones can be far off."}, "notes": ["The gradients are for atoms at rest. Vzz is the tensor's principal value of largest size. A coupling is the size of eQVzz/h, for the isotope's tabulated quadrupole moment Q (Stone, IAEA, INDC(NDS)-0833, 2021). A site's number counts its element's sites in the structure's order.", "Our tests had no ²H, and no ¹⁴N in a molecule. Where water or a CH₃, NH₃ or NH₄ group turns, a measured coupling is an average, and can be far smaller.", "The remaining notes are on the crystal's structure and ground state.", "The gap in r²SCAN+rVV10 is typically 20 to 30% too narrow, by our tests."], "caution": "Some of these results are doubtful; see the notes after them.", "values": {"sites": {"K": {"Vzz_1e21_V_per_m2": -1.62, "asymmetry": 0.4, "isotope": "39K", "quadrupole_coupling_size_MHz": 2.36, "highest_NQR_line_MHz": 1.21}, "C": {"Vzz_1e21_V_per_m2": 1.65, "asymmetry": 0.97}, "O": {"Vzz_1e21_V_per_m2": 13.1, "asymmetry": 0.74, "isotope": "17O", "quadrupole_coupling_size_MHz": 8.1, "highest_NQR_line_MHz": 2.24}, "N1": {"Vzz_1e21_V_per_m2": -5.9, "asymmetry": 0.96, "Vzz_axis": "at 90° to the line to its nearest atom, an H", "isotope": "14N", "quadrupole_coupling_size_MHz": 2.92, "highest_NQR_line_MHz": 2.89}, "N2": {"Vzz_1e21_V_per_m2": -7.71, "asymmetry": 0.94, "Vzz_axis": "at 47° to its shortest bond (to N)", "isotope": "14N", "quadrupole_coupling_size_MHz": 3.81, "highest_NQR_line_MHz": 3.75}, "N3": {"Vzz_1e21_V_per_m2": 6.86, "asymmetry": 0.74, "Vzz_axis": "at 24° to its shortest bond (to N)", "isotope": "14N", "quadrupole_coupling_size_MHz": 3.39, "highest_NQR_line_MHz": 3.18}, "N4": {"Vzz_1e21_V_per_m2": -8.78, "asymmetry": 0.49, "Vzz_axis": "at 55° to its shortest bond (to N)", "isotope": "14N", "quadrupole_coupling_size_MHz": 4.34, "highest_NQR_line_MHz": 3.79}, "H": {"Vzz_1e21_V_per_m2": 2.11, "asymmetry": 0.26, "isotope": "2H", "quadrupole_coupling_size_MHz": 0.146, "highest_NQR_line_MHz": 0.119}}}, "structure": {"cell": {"a": 3.966, "b": 12.834, "c": 7.928, "beta": 103.53}, "sites": [["K", "4e", 0.1295, 0.0074, 0.2686], ["C", "4e", 0.357, 0.7024, 0.0649], ["O", "4e", 0.2885, 0.6067, 0.0612], ["N", "4e", 0.1822, 0.7234, 0.4557], ["N", "4e", 0.327, 0.6297, 0.4988], ["N", "4e", 0.3855, 0.2455, 0.8237], ["N", "4e", 0.4151, 0.1444, 0.8687], ["H", "4e", 0.0358, 0.2323, 0.1475]], "relaxed_in": "r²SCAN+rVV10", "starting_structure": "a measured one from the Crystallography Open Database"}, "ground_state": {"method": "r²SCAN+rVV10", "program": "dft", "energy_above_hull_meV_per_atom": 212, "magnetic_order": "none"}, "notes_on_the_results": {"notes": ["By Löwdin's projections, N2's p orbital along the axis of Vzz holds 1.47 electrons, and the two across it 1.10 each on average; N3's p orbital along the axis of Vzz holds 1.02 electrons, and the two across it 1.42 each on average; N4's p orbital along the axis of Vzz holds 1.49 electrons, and the two across it 1.08 each on average. These counts move charge from anions to cations, so they compare only between sites with like neighbours, and to about 0.03 electron. In our tests such counts followed large changes of a gradient, but not always those of about 10%.", "Where the asymmetry is near 1, Vzz's sign and axis say little.", "The remaining notes are on the crystal's structure and ground state.", "Its volume ends 7% smaller than in the measured structure from which it began."]}, "run_times": {"this_property": ["r²SCAN+rVV10 single point with electric field gradients (32 atoms, 112 k-points): 14 s on 16 vCPUs (AMD EPYC).", "r²SCAN+rVV10 single point (32 atoms, 112 k-points): 20 s on 16 vCPUs (AMD EPYC).", "Together these used 9.1 vCPU-minutes."]}}